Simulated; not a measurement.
{"formula": "Sr(VO)2(PO4)2", "space_group": "Fdd2", "property": "piezoelectric response", "method": {"name": "r²SCAN+U (U = 1 eV on V), from the Berry phases and stresses of strained cells, the Born charges and the vibrations at Γ, at 0 K, with those charges from Berry phases, and with the electronic permittivity in HSE06, in its magnetic order", "program": "dft", "known_error": "In our tests of r²SCAN on three crystals like wurtzite, d₃₃ was 2 to 20% from the measured one, and a soft crystal's coefficients, or those whose electrons' and atoms' parts largely cancel, can be much further off; none of those tests was on a magnet."}, "notes": ["Perturbation theory here doesn't take r²SCAN with spin, so the electronic permittivity, on which k² and g rest in part, is HSE06's. In our tests HSE06's electronic permittivity was 5% below the measured one in MnO, and 7 to 25% below PBEsol+U's in four oxides.", "The coefficients are the independent ones of one domain, in Voigt's notation, with x along a and y in the plane of a and b. e is for a held strain, and d for a free crystal.", "The remaining notes are on the crystal's structure and ground state.", "r²SCAN+U can choose the wrong magnetic order, or give one to a crystal that really has none.", "A U can give moments to a compound with one d electron that really has none, as it does the metal SrVO₃, and VO₂, whose ions really pair."], "caution": "The crystal's structure or ground state is in some doubt; see the notes after the results.", "values": {"largest_longitudinal_e_C_per_m2": 0.77, "largest_longitudinal_d_pC_per_N": 4.2, "largest_shear_d_pC_per_N": 7.2, "size_of_hydrostatic_d_pC_per_N": 3.9, "largest_longitudinal_g_mV_m_per_N": 41.7, "largest_thickness_coupling_k2_percent": 2.4, "largest_shear_thickness_coupling_k2_percent": 2.8, "largest_clamped_film_e31f_C_per_m2": 0.53, "largest_harvesting_figure_GPa": 3.0, "e_C_per_m2": {"e15": -0.53, "e24": -0.09, "e31": -0.69, "e32": 0.01, "e33": -0.38}, "d_pC_per_N": {"d15": -5.4, "d24": -1.4, "d31": -5.8, "d32": 1.4, "d33": 0.4}, "elastic_constants_GPa": {"C11": 143, "C12": 62.4, "C13": 102, "C22": 237, "C23": 75.4, "C33": 233, "C44": 60.6, "C55": 98.4, "C66": 68.7}}, "structure": {"cell": {"a": 11.894, "b": 15.987, "c": 7.257}, "sites": [["Sr", "8a", 0, 0, 0], ["V", "16b", 0.1108, 0.1185, 0.6052], ["P", "16b", 0.0001, 0.2094, 0.9949], ["O", "16b", 0.002, 0.084, 0.4934], ["O", "16b", 0.0102, 0.151, 0.8274], ["O", "16b", 0.0132, 0.3469, 0.6659], ["O", "16b", 0.103, 0.2324, 0.485], ["O", "16b", 0.1055, 0.2654, 0.0053]], "relaxed_in": "r²SCAN+U (U = 1 eV on V)", "starting_structure": "a measured one from the Crystallography Open Database"}, "ground_state": {"method": "r²SCAN+U", "program": "dft", "energy_above_hull_meV_per_atom": 0, "magnetic_order": "ferromagnetic", "kind_of_order_is_decided_in_this_method": false}, "notes_on_the_results": {"notes": ["The longitudinal e is largest in size along (x, y, z) = (0.76, 0.00, 0.65), at −0.77 C/m². Of that, +0.03 comes from the electrons with the atoms held, and −0.80 from the atoms' shifts.", "A plate's most nearly longitudinal thickness vibration has a coupling k² of up to 2.4%, with the plate's normal along (x, y, z) = (0.82, 0.00, 0.57). Along it, the static permittivity with the cell held is 11.1, and the stiffness against stretching is 220 GPa. A shear thickness vibration's k² is up to 2.8%, with the normal along a. Its motion is along (x, y, z) = (0.00, 0.00, 1.00), with an e of 0.53 C/m² in size and a stiffness at zero field of 98.4 GPa. The static permittivity along that normal is 11.4.", "In a film that its substrate holds in the plane, the transverse coefficient e₃₁,f, which is the charge on its faces for a stretch in the plane, is up to 0.53 C/m² in size, with the film's normal along c. With that normal, e₃₁,f is −0.53 C/m² for a stretch along (x, y, z) = (1.00, 0.00, 0.00), against +0.13 for one across that. Of the −0.53, +0.07 comes from the electrons with the atoms held, and −0.60 from the atoms' shifts, to which the vibration at 821 cm⁻¹ (81% O and 19% V, by kinetic energy) gives −0.43. The harvesting figure e₃₁,f²/ε is up to 3.0 GPa, with the normal along c, where the film's relative permittivity is 10.5.", "In size, the largest longitudinal d is 4.2 pC/N, along (x, y, z) = (0.82, 0.00, 0.57). The largest voltage coefficient g of a plate with electrodes on its faces, which is d over the free crystal's permittivity, both along its normal, is 41.7 mV m/N, along (x, y, z) = (0.82, 0.00, 0.58). The largest shear coefficient of any cut is 7.2 pC/N in size, with the field along c, and the shear in the plane normal to the field. The hydrostatic coefficient, which is the polarisation that an equal pressure on all sides gives, is 3.9 pC/N in size. For a field along the polar axis, in whichever sense gives the larger result, the least of the three principal strain coefficients is −1.4 pC/N.", "For comparison, the crystal was relaxed again and calculated wholly in PBEsol, with a U of 2.4 eV on V. Its volume there is 0.5% smaller. That gives a largest longitudinal e of 0.86 C/m² and d of 5.1 pC/N. That relaxation, and any run in PBEsol with phonons or Berry phases, count in this record's times, but not in its values.", "The remaining notes are on the crystal's structure and ground state.", "The magnetic order is undecided, since the lowest states are too close to rank with confidence.", "The gap depends on the order: in r²SCAN+U and on the same k-points, another state, with opposed spins and no net moment, has a gap that is 0.12 eV wider."]}, "run_times": {"this_property": ["r²SCAN+U finite-difference Γ-point phonons with their ground state (30 atoms, 48 k-points, spin-polarised): 46 min on 16 vCPUs (AMD EPYC).", "r²SCAN+U single point with Berry-phase polarisation, 53 runs (30 atoms, 5×5×5 k-mesh, spin-polarised): 2.1 to 7.4 min each on 16 vCPUs, summing to 4.1 h.", "HSE06 single point (30 atoms, 16 k-points, spin-polarised): 4.5 min on 16 vCPUs (AMD EPYC).", "HSE06 DFPT permittivity and Born charges with their ground state (30 atoms, 16 k-points, spin-polarised): 22 min on 32 vCPUs (AMD EPYC).", "PBEsol+U single point, 2 runs (30 atoms, 32 k-points, spin-polarised): 40 to 41 s each on 4 vCPUs (AMD EPYC).", "PBEsol+U single point (30 atoms, 135 k-points, spin-polarised): 37 s on 16 vCPUs (AMD EPYC).", "PBEsol+U search for the lowest filling of the orbitals (30 atoms, 12 k-points, spin-polarised, light settings): 72 s on 4 vCPUs (AMD EPYC).", "PBEsol+U relaxation (30 atoms, 32 k-points, spin-polarised, 6 steps): 33 s on 16 vCPUs (AMD EPYC).", "PBEsol+U single point with band energies, 3 runs (30 atoms, 135 k-points, spin-polarised): from 51 s (bands at 23 k-points) to 71 s (bands at 65 k-points) on 16 vCPUs (AMD EPYC), summing to 3.0 min.", "PBEsol+U DFPT Γ-point phonons, permittivity and Born charges with their ground state (30 atoms, 48 k-points, 96-point k-mesh for the field's response in a reduced basis, spin-polarised): 42 min on 16 vCPUs (AMD EPYC).", "PBEsol+U single point with Berry-phase polarisation, 7 runs (30 atoms, 5×5×5 k-mesh, spin-polarised): 2.1 to 3.2 min each on 16 vCPUs (AMD EPYC), summing to 19 min.", "Together these used 108 vCPU-hours."]}}